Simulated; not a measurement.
{"formula": "Hf2MoCo", "space_group": "Fm-3m", "property": "magnetocrystalline anisotropy and orbital moments", "method": {"name": "r²SCAN with spin–orbit coupling, in the projected form, by second variation, summed by tetrahedra", "program": "dft", "known_error": "On 20 ferromagnetic metals in our tests, given their measured structures and orders, it had the measured easy direction for 16 and the anisotropy constant within a factor of two for 10, but another order can reverse its sign. r²SCAN has no unique form for spins that can tilt. On 60 random magnets with small cells, in the DFT code but with smearing, older PAW data and coarser k-meshes, the spin–orbit part in its multicollinear form, which we trust less, differed from the projected form's by a median of 21%, and had the other sign for 6. In the projected form, second variation came within 10% of self-consistent runs for 56 of the 58 of those that had both."}, "notes": ["In the calculated order, spins are opposed in half of the Co–Co pairs at 4.57 Å and in all at 6.46 Å. The real crystal's pattern can be another.", "With so heavy an element, second variation can be a third off a self-consistent result.", "The anisotropy is for 0 K, and includes the dipolar energy. We haven't tested the orbital moments against measurements.", "The remaining notes are on the crystal's structure and ground state.", "r²SCAN puts the magnetic metals Cr, Fe and Co too low in energy beside many of their compounds, so one that has been made can seem unstable, most of all where that element is among its competing phases.", "r²SCAN can give a metal moments that are too large, or that the real one lacks, and can choose the wrong order."], "values": {"anisotropy_constant_MJ_per_m3": 3.54, "anisotropy_energy_meV_per_magnetic_atom": 1.5, "easy_axis": "[1 1 −1]", "direction_is_clear_of_the_k_point_error": true, "orbital_moments_μB": {"spins along [1 1 −1]": {"Hf": -0.011, "Co": 0.054}, "spins along [1 −1 0]": {"Hf": -0.005, "Co": 0.056}}}, "structure": {"cell": {"a": 6.46}, "sites": [["Hf", "8c", 0.25, 0.25, 0.25], ["Mo", "4a", 0, 0, 0], ["Co", "4b", 0.5, 0.5, 0.5]], "relaxed_in": "r²SCAN", "starting_structure": "a calculated one from the Alexandria database"}, "ground_state": {"method": "r²SCAN", "program": "dft", "energy_above_hull_meV_per_atom": 133, "magnetic_order": "antiferromagnetic"}, "notes_on_the_results": {"notes": ["Spin–orbit coupling is added to the collinear state by second variation. In r²SCAN the spin moments within atomic spheres are Hf ±0.07, Co ±1.14 μB.", "The easy axis is [1 1 −1]. Spins at right angles to it, along [1 −1 0], cost 1.49 meV per magnetic atom more, so K = 3.54 MJ/m³, to within about 0.51 from the k-points and how they are summed. The order has less symmetry than the crystal, and this is for the domain whose spins are reversed by the shortest step along [110] and kept by that along [011].", "In meV per magnetic atom, the energy along [1 −1 0] less that along [1 1 −1] is made of +1.06 from spin–orbit coupling in second variation with smearing, +0.43 from removing the smearing and +0.00 from the dipolar fields between the atoms (without a sample's shape). Half the change in each element's spin–orbit energy is Hf +1.11, Mo −0.24, Co +0.01. That splits what two elements cause together equally between them, and would add up to the first part if second order were exact.", "Orbital moments are means over a site's atoms, projected on orthogonalised (Löwdin) atomic orbitals, in second variation, and positive where parallel to the atom's spin.", "The dipolar part is summed over the spin density of the run without spin–orbit coupling. It leaves out each atom's field on itself, taking an atom to be all the points that lie nearest to it.", "In its projected form, r²SCAN sees the spin density only along the direction that is being tested, so a tilt of the spins away from that direction has no exchange field.", "The moments in this calculation differ from the ground state's by up to 0.11 μB, so it may be in another electronic state, with another anisotropy.", "The finest k-mesh has 6,912 points. The directions' energies are summed on it by tetrahedra, which have no smearing but converge more slowly with the k-mesh. The density, the spin and orbital moments and the elements' shares have a Gaussian smearing of 0.1 eV. The PAW data and the cutoff, of 561 eV, are the defaults of the DFT code."]}, "run_times": {"this_property": ["r²SCAN single point (8 atoms, 256 k-points, spin-polarised): 24 s on 4 vCPUs (Intel Xeon).", "NumPy and SciPy, dipolar sum over the spin density: 4 s on 4 vCPUs (Intel Xeon).", "r²SCAN single point with force-theorem magnetic anisotropy, continued from the converged state, 2 runs (8 atoms, 256 k-points, spin-polarised): 3.1 min (2,048-point k-mesh for the non-self-consistent bands) and 6.4 min (6,912-point k-mesh for the non-self-consistent bands) on 4 vCPUs (Intel Xeon).", "Together these used 40 vCPU-minutes."]}}